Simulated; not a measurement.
{"formula": "HgSc(CO3)2", "space_group": "P-1", "property": "spin–orbit splittings at the band edges", "method": {"name": "r²SCAN with spin–orbit coupling", "program": "dft", "known_error": "In our tests on 11 semiconductors with no atom heavier than tellurium, r²SCAN's split-off energies were typically 5% under the measured ones (in Carrier and Wei, arXiv:cond-mat/0403409), while its gaps are usually too narrow, and its spin splittings have had only one test against measurement (Sakano et al., arXiv:1205.3005)."}, "notes": ["The bands, and so the gap, were made self-consistent with spin–orbit coupling, with no atom moved.", "The crystal has an inversion, which with time reversal keeps every level twofold, so no band's spins are split.", "Coordinates of k are in the reciprocal axes of the conventional cell.", "The remaining notes are on the crystal's structure and ground state.", "The gap in r²SCAN is typically 20 to 30% too narrow, by our tests."], "structure": {"cell": {"a": 6.165, "b": 6.37, "c": 6.583, "alpha": 74.79, "beta": 88.84, "gamma": 80.32}, "sites": [["Hg", "2i", 0.1175, 0.0887, 0.3479], ["Sc", "2i", 0.3146, 0.3433, 0.7747], ["C", "2i", 0.1992, 0.5942, 0.2893], ["C", "2i", 0.4336, 0.8166, 0.8083], ["O", "2i", 0.0219, 0.627, 0.181], ["O", "2i", 0.238, 0.4331, 0.4565], ["O", "2i", 0.3371, 0.6647, 0.7837], ["O", "2i", 0.3416, 0.0168, 0.7559], ["O", "2i", 0.3413, 0.7225, 0.2322], ["O", "2i", 0.3624, 0.2343, 0.1126]], "relaxed_in": "r²SCAN", "starting_structure": "a guess, made by putting other elements into another crystal's structure, and relaxing or resizing it with learned potentials"}, "values": {"r²SCAN_gap_without_the_coupling_eV": 2.88, "r²SCAN_gap_with_the_coupling_eV": 2.88, "valence_top_at": "zone-boundary point k = (0.5, 0, 0)", "conduction_bottom_at": "near k = (0.4, 0.31, −0.35)", "valence_spin_splitting_meV": 0, "valence_spin_splitting_coefficient_α_eV_Å": 0, "conduction_spin_splitting_meV": 0, "conduction_spin_splitting_coefficient_α_eV_Å": 0}, "ground_state": {"method": "r²SCAN", "program": "dft", "energy_above_hull_meV_per_atom": 0, "magnetic_order": "none"}, "notes_on_the_results": {"notes": ["Without the coupling, neither edge is a threefold level that lies clear of the other bands, so no split-off energy is given."]}, "run_times": {"this_property": ["r²SCAN+SOC single point with band energies (20 atoms, 48 k-points, with a search for the band edges over many further k-points): 22 s on 16 vCPUs (AMD EPYC)."]}}